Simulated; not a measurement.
{"formula": "Sr2Ca6IrPd", "space_group": "Fm-3m", "property": "electric field gradients and quadrupole couplings", "method": {"name": "r²SCAN", "program": "dft", "known_error": "These runs use the DFT code's usual PAW data, as the ground state did."}, "notes": ["The gradients are for atoms at rest. Vzz is the tensor's principal value of largest size. A coupling is the size of eQVzz/h, for the isotope's tabulated quadrupole moment Q (Stone, IAEA, INDC(NDS)-0833, 2021).", "Spin–orbit coupling is left out, which can move the gradients at and beside Ir. In our tests it moved some heavy elements' by next to nothing, and Bi's in Bi₂Se₃ by over half.", "The gradients are those of the magnetic state, whose order, uneven filling of the orbitals or slight distortion can give a site a gradient or an asymmetry that the structure's symmetry forbids. Where it makes a site's atoms differ, the largest is given. An NQR line leaves out the hyperfine field of that order, which would split it.", "The remaining notes are on the crystal's structure and ground state.", "r²SCAN can give a metal moments that are too large, or that the real one lacks, and can choose the wrong order."], "values": {"sites": {"Sr": {"Vzz_1e21_V_per_m2": 0.0}, "Ca": {"Vzz_1e21_V_per_m2": -4.24, "asymmetry": 0.0, "Vzz_axis": "along ⟨100⟩ (along its bonds to Ir and Pd)", "isotope": "43Ca", "quadrupole_coupling_size_MHz": 4.18, "highest_NQR_line_MHz": 0.896}, "Ir": {"Vzz_1e21_V_per_m2": 0.0}, "Pd": {"Vzz_1e21_V_per_m2": 0.0}}}, "structure": {"cell": {"a": 11.403}, "sites": [["Sr", "8c", 0.25, 0.25, 0.25], ["Ca", "24e", 0.2452, 0, 0], ["Ir", "4a", 0, 0, 0], ["Pd", "4b", 0.5, 0.5, 0.5]], "relaxed_in": "r²SCAN", "starting_structure": "a calculated one from the Alexandria database"}, "ground_state": {"method": "r²SCAN", "program": "dft", "energy_above_hull_meV_per_atom": null, "magnetic_order": "ferromagnetic"}, "notes_on_the_results": {"notes": ["Among the atoms of Ca, Vzz lies along 3 different directions.", "The remaining notes are on the crystal's structure and ground state.", "We don't give the energy above the hull, which is in doubt."]}, "run_times": {"this_property": ["r²SCAN single point with electric field gradients (10 atoms, 10×10×10 k-mesh, spin-polarised): 7.1 min on 4 vCPUs (Intel Xeon).", "r²SCAN single point with electric field gradients on a coarser k-mesh as a check (10 atoms, 8×8×8 k-mesh, spin-polarised): 2.0 min on 4 vCPUs (Intel Xeon).", "Together these used 37 vCPU-minutes."]}}